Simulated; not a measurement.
{"formula": "ScCo6Ga5", "space_group": "Cmmm", "property": "altermagnetism and spin splitting", "method": {"name": "r²SCAN", "program": "dft", "known_error": "Its classing of a given order agreed with a second analysis for all 137 antiferromagnets in our tests, so it is as sure as the calculated order and structure."}, "notes": ["The remaining notes are on the crystal's structure and ground state.", "r²SCAN puts the magnetic metals Cr, Fe and Co too low in energy beside many of their compounds, so one that has been made can seem unstable, most of all where that element is among its competing phases.", "r²SCAN can give a metal moments that are too large, or that the real one lacks, and can choose the wrong order."], "structure": {"cell": {"a": 4.134, "b": 12.415, "c": 5.695}, "sites": [["Sc", "2a", 0, 0, 0], ["Co", "4l", 0, 0.5, 0.2654], ["Co", "8n", 0, 0.1717, 0.2566], ["Ga", "2d", 0, 0, 0.5], ["Ga", "4i", 0, 0.3363, 0], ["Ga", "4j", 0, 0.3348, 0.5]], "relaxed_in": "r²SCAN", "starting_structure": "a calculated one from the Alexandria database"}, "values": {"is_altermagnet": false, "largest_spin_moment_within_a_sphere_μB": 0.82}, "ground_state": {"method": "r²SCAN", "program": "dft", "energy_above_hull_meV_per_atom": 39, "magnetic_order": "antiferromagnetic"}, "notes_on_the_results": {"notes": ["In the calculated order, spins are opposed in all of the Co1–Co1 pairs at 2.67 Å and in all of the Co2–Co2 pairs at 2.77 Å. An element's sites are numbered as they come in the structure. The real crystal's pattern can be another.", "It isn't an altermagnet, since an inversion takes one spin's atoms to the other's, which makes the two spins' bands the same at every k-point. None of the orders that were searched is one."]}}